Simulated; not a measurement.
{"material": "amorphous SiO₂/largely crystalline HfO₂ with an oxide layer of 50% Tc and 50% Y, at 3.6×10¹⁴ cations/cm²", "family": "thinner and thicker dipole layers between amorphous silica and largely crystalline hafnia", "design": {"dopant": "Tc", "codopant": "Y", "share": 50, "cations": 4}, "added_cations_1e14_per_cm2": {"Tc": 1.81, "Y": 1.81}, "method": "Learned potentials made this structure. NEP89 quenched the two films, and PET-MAD relaxed them, and then, with every mass set to 25 u, melted the middle of the stack at 5000 K, held it at 3200 K for 4.5 ps, cooled it to 1400 K in 9 ps and then to 100 K, and relaxed it. r²SCAN at 500 eV (PAW, Γ point, dipole correction) then relaxed it for up to 12 steps, towards 0.12 eV/Å. Atoms tagged 0 stayed where the potentials put them, and those tagged 2 moved as one body. The undoped stacks' and crystalline oxides' values were calculated beforehand in the DFT code, with the same PAW files. A threshold shift is the vacuum step of a blank, which is the same stack with a layer of HfO₂, less this stack's. In trials with Tc alone, at eight cations a cell, no chain of bonds joined the silica to the hafnia in 8 of 11 cells. The shift of such a cell is that of two separate faces with the oxide between them, and not of a bonded gate stack. The blank's layer has as many cations as this one. What HSE06 adds to the blank is taken from a blank with eight. No cell was tested for whether bonds still join the silica to the hafnia.", "check_against_measurements": "At this dose the method failed its check. With La, Al and Y, mean shifts from the blank were 0.165 V off, where predicting no shift gives 0.166, though the three came out in the measured order. From the stack with no layer, which wasn't the check's zero, they were 0.05 V off. The measured values were interpolated or scaled from other doses, and the other elements and quantities are unchecked at this one. No measured shift was compared for Tc. Measured with Y alone, in other stacks: −0.14 V for 0.1 nm of its oxide, and −0.22 V for 0.7 nm (Zheng et al., IEEE Transactions on Electron Devices, 2022).", "limits": "There is no silicon channel, gate metal or fixed charge, and the layer was put at the interface by hand. The potentials have no explicit long-range electrostatics. PET-MAD's energies favour large dipoles more than r²SCAN's do, so it probably exaggerates differences between layers. The slab's free faces can set its gap. The melt's height is fixed by an assumed volume for each oxide, which the added thickness mostly repeats.", "note": "This is one small glass. Its step scatters from glass to glass by 0.6 to 1.2 V, depending on the layer, so only the mean of many is a prediction. A state's shares are as the DFT code divides it among the atoms, and another division would give other shares.", "zero_of_the_shifts": "The blank only adds HfO₂ to HfO₂, which should shift nothing, yet its vacuum step lies 0.21 ± 0.05 V from that of the stack with no layer, for an unknown cause. So the zero of these shifts is unsure by about that much, and those from the blank were mostly more negative than the measured ones.", "threshold_shift_of_all_cells_V": {"mean": -0.266, "standard_error": 0.083, "cells": 114, "mean_from_the_stack_with_no_layer": -0.044}, "r2SCAN": {"vacuum_step_hafnia_less_silica_eV": -2.005, "slab_gap_eV": 0.343, "highest_filled_state_shares": {"O": 0.93, "Si": 0.07, "Hf": 0.0, "Tc": 0.0, "Y": 0.0}, "lowest_empty_state_shares": {"O": 0.48, "Si": 0.0, "Hf": 0.04, "Tc": 0.48, "Y": 0.0}, "threshold_shift_V": 1.085, "largest_force_left_eV_per_angstrom": 1.541, "dopants": {"Tc": {"effective_coordination_number": 4.1, "oxygen_bond_angstrom": 1.751, "share_of_its_oxygens_on_Si": 0.0, "share_of_its_oxygens_on_Hf": 0.56}, "Y": {"effective_coordination_number": 5.62, "oxygen_bond_angstrom": 2.263, "share_of_its_oxygens_on_Si": 0.27, "share_of_its_oxygens_on_Hf": 0.73}}, "Si_O_Si_bridges": 43, "oxygens_on_one_Si": 9, "O_O_bonds": 0}, "structure_from_the_learned_potentials": {"cell_angstrom": [10.5, 10.5, 29.0], "elements": "O Si O Si O O O O O O Si O Si O O O O Si O Si O O O Si O O Si O O O O Si Si Si O O Si O Si O O O O O O O Si Si Si O Si O Si Si O Si O O O O Si O Si Si O O O O O O Si O O Hf O O Hf Hf Hf Hf O Hf O O Hf O Hf Hf Hf Hf O Hf O O O Hf O O Hf Hf O O O O O O O O O O O Hf Hf O O O O O Hf O Hf Hf O Hf Hf O O O Hf O O O O O O O Hf O O O O O O O O O O Tc O O O O O Y Y O O Tc", "tags": "01110011101001001010010001100110000011100011000111010000011110111111101121121222211212222111122112211222212212121121222121121112222112111112121111111111111111", "positions_angstrom": [[3.092, 1.121, 7.864], [1.508, 0.29, 13.768], [5.554, 5.859, 9.732], [5.924, 9.244, 11.146], [2.183, 6.984, 6.073], [3.866, 6.94, 8.114], [1.516, 2.395, 9.567], [9.847, 8.755, 9.528], [3.072, 1.692, 11.462], [9.058, 6.115, 8.782], [3.053, 0.062, 11.294], [5.565, 9.463, 7.706], [1.804, 0.98, 8.83], [10.411, 6.266, 10.745], [3.583, 2.873, 6.05], [0.832, 9.074, 6.712], [9.414, 1.339, 10.405], [8.568, 6.41, 7.272], [2.079, 10.349, 9.977], [7.041, 9.083, 8.267], [3.903, 4.361, 8.347], [1.291, 10.224, 15.249], [1.005, 6.893, 8.385], [4.42, 4.039, 6.833], [9.868, 6.897, 6.382], [6.741, 10.304, 12.061], [6.976, 1.408, 12.067], [9.535, 0.22, 5.703], [8.294, 2.97, 8.333], [10.13, 1.431, 19.242], [8.325, 8.792, 15.246], [8.001, 0.454, 6.236], [0.483, 0.132, 6.438], [3.167, 1.306, 6.259], [6.786, 10.088, 5.498], [8.024, 4.979, 6.649], [2.83, 5.302, 12.134], [7.795, 6.337, 11.025], [9.0, 5.536, 10.39], [7.524, 7.674, 7.514], [7.779, 2.079, 6.058], [0.487, 0.898, 7.885], [6.848, 9.014, 9.839], [10.086, 5.169, 13.719], [7.997, 10.326, 7.765], [5.934, 3.531, 7.04], [3.774, 6.914, 6.469], [8.421, 2.541, 9.892], [1.792, 2.654, 11.132], [2.525, 9.989, 12.72], [7.532, 3.424, 6.981], [5.924, 5.191, 12.311], [3.947, 5.738, 9.22], [5.308, 9.598, 6.109], [4.627, 8.132, 5.758], [0.841, 7.464, 6.861], [4.285, 0.281, 5.691], [7.001, 2.097, 10.565], [7.696, 7.415, 17.562], [0.084, 0.191, 12.891], [9.852, 1.329, 12.01], [4.343, 5.45, 6.005], [10.445, 7.356, 9.522], [6.181, 6.282, 11.18], [8.938, 3.959, 10.546], [1.891, 6.34, 12.944], [2.045, 4.183, 11.328], [3.321, 6.063, 10.714], [8.444, 1.697, 12.755], [1.712, 0.873, 5.627], [0.874, 6.065, 14.188], [4.474, 9.914, 10.895], [3.583, 3.197, 21.495], [2.67, 3.262, 15.206], [9.715, 5.176, 16.625], [8.784, 8.444, 23.45], [8.77, 6.922, 19.251], [10.081, 3.193, 23.078], [2.169, 8.445, 21.977], [4.833, 3.193, 23.079], [6.304, 10.193, 21.688], [9.019, 10.268, 19.015], [3.63, 4.481, 13.347], [8.833, 6.692, 21.492], [0.799, 1.381, 17.271], [8.783, 1.446, 23.45], [10.08, 6.692, 23.078], [10.082, 10.192, 23.079], [7.418, 1.443, 21.974], [1.077, 5.187, 17.452], [7.53, 8.5, 19.949], [9.581, 3.381, 19.451], [4.643, 0.459, 18.558], [8.833, 10.192, 21.492], [3.535, 8.446, 23.453], [5.711, 3.88, 13.754], [1.806, 10.117, 17.845], [3.534, 4.95, 23.454], [2.168, 4.946, 21.978], [3.388, 6.816, 19.315], [6.091, 7.273, 15.526], [0.725, 4.943, 23.5], [3.534, 1.446, 23.452], [8.784, 4.945, 23.45], [1.056, 6.695, 21.689], [7.429, 5.205, 19.789], [8.834, 3.193, 21.491], [5.977, 8.442, 23.498], [5.245, 2.894, 18.292], [6.306, 3.193, 21.689], [7.928, 3.245, 18.35], [4.832, 10.192, 23.079], [3.216, 3.371, 19.022], [2.208, 8.348, 19.968], [5.976, 1.443, 23.5], [0.196, 2.608, 15.773], [1.055, 3.193, 21.69], [1.055, 10.195, 21.69], [7.419, 4.943, 21.974], [2.489, 1.544, 19.827], [2.168, 1.444, 21.978], [6.112, 9.934, 19.417], [1.586, 5.017, 15.296], [7.418, 8.444, 21.975], [3.003, 10.111, 19.336], [2.34, 5.012, 19.837], [7.403, 0.975, 19.884], [3.583, 10.194, 21.494], [4.832, 6.692, 23.078], [6.304, 6.693, 21.687], [3.584, 6.696, 21.494], [5.805, 9.82, 15.901], [9.785, 0.025, 17.164], [0.726, 8.444, 23.502], [10.1, 5.359, 19.187], [2.812, 1.831, 16.773], [9.364, 4.016, 15.124], [2.93, 4.291, 17.263], [2.168, 1.783, 14.01], [0.726, 1.442, 23.502], [9.964, 8.436, 18.848], [5.976, 4.942, 23.5], [7.433, 3.865, 14.756], [4.822, 5.118, 19.235], [2.028, 6.923, 17.786], [5.847, 2.129, 12.931], [0.46, 2.491, 12.037], [6.374, 4.347, 18.459], [4.626, 8.463, 19.207], [5.733, 7.755, 11.745], [0.89, 3.284, 18.365], [6.44, 5.127, 17.025], [0.536, 7.354, 15.031], [0.559, 8.707, 16.633], [4.947, 1.31, 16.584], [7.281, 9.935, 17.832], [4.666, 3.064, 15.319], [6.994, 8.51, 16.226]]}, "structure_after_r2SCAN": {"cell_angstrom": [10.5, 10.5, 29.0], "elements": "O Si O Si O O O O O O Si O Si O O O O Si O Si O O O Si O O Si O O O O Si Si Si O O Si O Si O O O O O O O Si Si Si O Si O Si Si O Si O O O O Si O Si Si O O O O O O Si O O Hf O O Hf Hf Hf Hf O Hf O O Hf O Hf Hf Hf Hf O Hf O O O Hf O O Hf Hf O O O O O O O O O O O Hf Hf O O O O O Hf O Hf Hf O Hf Hf O O O Hf O O O O O O O Hf O O O O O O O O O O Tc O O O O O Y Y O O Tc", "tags": "01110011101001001010010001100110000011100011000111010000011110111111101121121222211212222111122112211222212212121121222121121112222112111112121111111111111111", "positions_angstrom": [[3.092, 1.121, 7.864], [1.475, 0.094, 13.544], [5.515, 5.863, 9.753], [5.974, 9.26, 11.131], [2.183, 6.984, 6.073], [3.866, 6.94, 8.114], [1.439, 2.369, 9.571], [9.806, 8.798, 9.405], [3.045, 1.733, 11.431], [9.058, 6.115, 8.782], [3.126, 0.104, 11.176], [5.565, 9.463, 7.706], [1.804, 0.98, 8.83], [10.328, 6.39, 10.741], [3.583, 2.873, 6.05], [0.832, 9.074, 6.712], [9.409, 1.353, 10.421], [8.568, 6.41, 7.272], [2.112, 10.334, 9.93], [7.041, 9.083, 8.267], [3.903, 4.361, 8.347], [1.55, 9.882, 14.988], [1.005, 6.893, 8.385], [4.42, 4.039, 6.833], [9.868, 6.897, 6.382], [6.771, 10.329, 12.068], [6.925, 1.449, 12.065], [9.535, 0.22, 5.703], [8.294, 2.97, 8.333], [9.159, 1.69, 18.566], [7.593, 8.729, 14.907], [8.001, 0.454, 6.236], [0.483, 0.132, 6.438], [3.167, 1.306, 6.259], [6.786, 10.088, 5.498], [8.024, 4.979, 6.649], [2.586, 5.376, 12.013], [7.682, 6.202, 11.087], [8.968, 5.552, 10.438], [7.524, 7.674, 7.514], [7.779, 2.079, 6.058], [0.487, 0.898, 7.885], [6.894, 9.004, 9.844], [9.599, 5.344, 13.122], [7.997, 10.326, 7.765], [5.934, 3.531, 7.04], [3.774, 6.914, 6.469], [8.431, 2.57, 9.887], [1.732, 2.666, 11.107], [2.569, 9.915, 12.535], [7.532, 3.424, 6.981], [5.58, 5.175, 12.315], [3.947, 5.738, 9.22], [5.308, 9.598, 6.109], [4.627, 8.132, 5.758], [0.841, 7.464, 6.861], [4.285, 0.281, 5.691], [7.012, 2.139, 10.571], [6.653, 7.208, 17.093], [0.008, 0.064, 12.792], [9.808, 1.316, 12.01], [4.343, 5.45, 6.005], [10.372, 7.387, 9.446], [6.07, 6.246, 11.238], [9.013, 3.958, 10.532], [1.616, 6.463, 12.702], [1.834, 4.23, 11.204], [3.233, 6.071, 10.662], [8.418, 1.743, 12.777], [1.712, 0.873, 5.627], [0.35, 6.238, 13.695], [4.568, 10.015, 10.819], [2.785, 3.316, 20.918], [2.094, 3.417, 14.897], [9.101, 5.175, 16.132], [7.986, 8.562, 22.873], [7.952, 7.021, 18.723], [9.282, 3.311, 22.501], [1.371, 8.563, 21.4], [4.035, 3.311, 22.502], [5.506, 10.311, 21.111], [8.26, 10.374, 18.276], [3.217, 4.518, 13.309], [8.035, 6.81, 20.915], [0.043, 1.586, 16.943], [7.985, 1.564, 22.873], [9.282, 6.81, 22.501], [9.284, 10.31, 22.502], [6.62, 1.561, 21.397], [0.392, 5.343, 17.022], [6.78, 8.634, 19.362], [8.67, 3.647, 18.883], [3.857, 0.518, 17.813], [8.034, 10.31, 20.916], [2.737, 8.564, 22.876], [5.317, 3.823, 13.758], [0.93, 10.294, 17.496], [2.736, 5.068, 22.877], [1.37, 5.064, 21.401], [2.683, 6.988, 18.764], [5.644, 6.911, 14.613], [-0.073, 5.062, 22.923], [2.736, 1.564, 22.875], [7.986, 5.063, 22.874], [0.257, 6.813, 21.112], [6.86, 5.155, 19.241], [8.036, 3.312, 20.914], [5.179, 8.56, 22.921], [4.415, 3.136, 18.149], [5.508, 3.311, 21.112], [7.066, 3.465, 17.64], [4.034, 10.31, 22.502], [2.306, 3.328, 18.474], [1.431, 8.458, 19.386], [5.178, 1.561, 22.924], [-0.085, 2.688, 15.22], [0.257, 3.312, 21.114], [0.257, 10.313, 21.113], [6.621, 5.061, 21.397], [1.622, 1.586, 19.316], [1.369, 1.563, 21.401], [5.404, 10.109, 18.705], [0.88, 5.132, 14.843], [6.62, 8.562, 21.398], [2.301, 10.199, 18.819], [1.728, 5.148, 19.219], [6.609, 1.118, 19.273], [2.785, 10.313, 20.917], [4.033, 6.811, 22.501], [5.506, 6.811, 21.11], [2.786, 6.814, 20.917], [4.833, 9.283, 15.487], [9.18, 0.17, 16.486], [-0.072, 8.562, 22.925], [9.411, 5.558, 18.672], [2.035, 2.028, 16.63], [9.036, 4.069, 14.537], [2.271, 4.457, 16.758], [2.138, 1.538, 13.989], [-0.072, 1.561, 22.925], [9.115, 8.481, 18.082], [5.178, 5.06, 22.923], [7.114, 3.854, 14.507], [4.482, 5.732, 18.546], [1.332, 7.112, 17.206], [5.717, 2.117, 12.859], [0.478, 2.429, 12.134], [5.543, 4.451, 17.829], [3.879, 8.64, 18.713], [5.708, 7.781, 11.734], [0.154, 3.467, 17.963], [5.285, 4.913, 16.236], [-0.106, 7.547, 14.438], [-0.018, 8.784, 16.155], [3.552, 0.764, 15.61], [6.62, 9.992, 17.191], [4.084, 2.821, 15.092], [6.179, 8.165, 15.618]]}, "run_times": ["melt and quench of 2 cells with the learned potential PET-MAD, 64 runs (158 atoms): 2,080 to 5,128 s each on 4 vCPUs (AMD EPYC, Intel Xeon).", "r²SCAN relaxation, 128 runs (158 atoms): 125 to 677 s each on 16 vCPUs (AMD EPYC, Intel Xeon).", "HSE06 single point, 3 runs (158 atoms): 720 to 1,061 s each on 16 vCPUs (AMD EPYC)."]}